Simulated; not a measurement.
{"formula": "Na2Mn2CrS6", "space_group": "C2/m", "property": "magnetocrystalline anisotropy and orbital moments", "method": {"name": "r²SCAN with spin–orbit coupling, in the projected form, by second variation, summed by tetrahedra, without the spins' canting", "program": "dft", "known_error": "On 20 ferromagnetic metals in our tests, given their measured structures and orders, it had the measured easy direction for 16 and the anisotropy constant within a factor of two for 10, but another order can reverse its sign. r²SCAN has no unique form for spins that can tilt. On 60 random magnets with small cells, in the DFT code but with smearing, older PAW data and coarser k-meshes, the spin–orbit part in its multicollinear form, which we trust less, differed from the projected form's by a median of 21%, and had the other sign for 6."}, "notes": ["The anisotropy field is 2K/M, the magnetic hardness is √(K/μ₀M²), and the bound on the energy product is for a coercivity as large as that field.", "The anisotropy is for 0 K, and includes the dipolar energy. We haven't tested the orbital moments against measurements.", "An element's sites are numbered as they come in the structure.", "The remaining notes are on the crystal's structure and ground state.", "Without a U, r²SCAN can turn an insulating sulfide or selenide with moments into a metal, as r²SCAN did GaV₄S₈ in our tests, though most such metals had no gap in HSE06 either.", "r²SCAN can give a metal moments that are too large, or that the real one lacks, and can choose the wrong order."], "caution": "The crystal's structure or ground state is in some doubt; see the notes after the results.", "values": {"anisotropy_constant_MJ_per_m3": 0.31, "anisotropy_energy_meV_per_magnetic_atom": 0.14, "easy_axis": "[2 0 −1]", "hard_axis": "[0.85 0 1]", "direction_is_clear_of_the_k_point_error": true, "anisotropy_field_T": 1.4, "magnetic_hardness_parameter": 1.14, "bound_on_the_energy_product_kJ_per_m3": 60, "spin_magnetisation_T": 0.55, "orbital_moments_μB": {"spins along [2 0 −1]": {"Mn": -0.001, "Cr": -0.017}, "spins along b": {"Mn": 0.003, "Cr": -0.017}}}, "structure": {"cell": {"a": 6.125, "b": 10.438, "c": 6.988, "beta": 107.68}, "sites": [["Na", "4g", 0, 0.168, 0], ["Mn", "4h", 0, 0.3328, 0.5], ["Cr", "2c", 0, 0, 0.5], ["S", "4i", 0.2678, 0, 0.3069], ["S", "8j", 0.2269, 0.1684, 0.6988]], "relaxed_in": "r²SCAN", "starting_structure": "a calculated one from the Alexandria database"}, "ground_state": {"method": "r²SCAN", "program": "dft", "energy_above_hull_meV_per_atom": 18, "magnetic_order": "ferromagnetic", "kind_of_order_is_decided_in_this_method": false}, "notes_on_the_results": {"notes": ["Spin–orbit coupling is added to the collinear state by second variation. In r²SCAN the spin moments within atomic spheres are Mn 3.47, Cr 2.73, S1 −0.09, S2 −0.07 μB. The magnetic atoms are taken to be those of Mn and Cr.", "The easiest direction is [2 0 −1]. Spins along b cost 0.138 meV per magnetic atom more, and along [0.85 0 1], the hardest, 0.167. The barrier between the first two is K = 0.312 MJ/m³, to within about 0.002 from the k-points and how they are summed.", "In meV per magnetic atom, the energy along b less that along [2 0 −1] is made of +0.147 from spin–orbit coupling in second variation with smearing, +0.002 from removing the smearing and −0.010 from the dipolar fields between the atoms (without a sample's shape). Half the change in each element's spin–orbit energy is Na +0.000, Mn +0.165, Cr +0.002, S −0.019. That splits what two elements cause together equally between them, and would add up to the first part if second order were exact.", "Orbital moments are means over a site's atoms, projected on orthogonalised (Löwdin) atomic orbitals, in second variation, and positive where parallel to the atom's spin.", "The dipolar part is summed over the spin density of the run without spin–orbit coupling. It leaves out each atom's field on itself, taking an atom to be all the points that lie nearest to it. With touching spheres as the atoms, it would be −0.009 meV per magnetic atom, in place of −0.010.", "In its projected form, r²SCAN sees the spin density only along the direction that is being tested, so a tilt of the spins away from that direction has no exchange field. Symmetry lets the spins cant when they lie along some of these directions. The projected form leaves out the energy of that canting, which can exceed the whole anisotropy, and reverse its sign.", "The finest k-mesh has 1,440 points. The directions' energies are summed on it by tetrahedra, which have no smearing but converge more slowly with the k-mesh. The density, the spin and orbital moments and the elements' shares have a Gaussian smearing of 0.1 eV. The PAW data and the cutoff, of 528 eV, are the defaults of the DFT code.", "The remaining notes are on the crystal's structure and ground state.", "The magnetic order is undecided, since the lowest states are too close to rank with confidence."]}, "run_times": {"this_property": ["r²SCAN single point (11 atoms, 180 k-points, spin-polarised): 32 s on 4 vCPUs (Intel Xeon).", "NumPy and SciPy, dipolar sum over the spin density: 9 s on 4 vCPUs (Intel Xeon).", "r²SCAN single point with force-theorem magnetic anisotropy, continued from the converged state (11 atoms, 180 k-points, 1,440-point k-mesh for the non-self-consistent bands, spin-polarised): 5.6 min on 4 vCPUs (Intel Xeon).", "Together these used 25 vCPU-minutes."]}}